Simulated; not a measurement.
{"formula": "AgCd2IO6", "space_group": "R3", "property": "Bader charges", "method": {"name": "r²SCAN, with Bader's analysis of the density", "program": "our DFT code", "known_error": "In our tests on over 100 crystals, our DFT code's and VASP's mean charges of an element differed by 0.01 e in the median, and by about 0.3 e at most, in perchlorates, where our DFT code's match a calculation with all the electrons."}, "notes": ["A Bader charge is not an oxidation state: in a salt it's usually smaller, and in an alloy it also counts how the atoms share the space.", "Our own script averages the atoms' charges, and gives any maximum of the density on a bond between two like atoms of a non-metal or metalloid to those atoms.", "The values leave out spin–orbit coupling.", "The remaining notes are on the crystal's structure and ground state.", "r²SCAN puts Cu's and Ag's filled d levels too high, so such a compound's gap is typically 0.8 to 1.5 eV too narrow, and can close."], "values": {"mean_charges_e": {"Ag": 0.74, "Cd": 1.37, "I": 3.52, "O": -1.17}, "mean_basin_volumes_Å3": {"Ag": 17.9, "Cd": 15.0, "I": 8.8, "O": 13.0}}, "structure": {"cell": {"a": 5.652, "c": 14.612}, "sites": [["Ag", "3a", 0, 0, 0], ["Cd", "3a", 0, 0, 0.2178], ["Cd", "3a", 0, 0, 0.7369], ["I", "3a", 0, 0, 0.5227], ["O", "9b", 0.0628, 0.3745, 0.119], ["O", "9b", 0.0697, 0.671, 0.2698]], "relaxed_in": "r²SCAN", "starting_structure": "a calculated one from the Alexandria database"}, "ground_state": {"method": "r²SCAN", "program": "our DFT code", "energy_above_hull_meV_per_atom": 5, "magnetic_order": "none"}, "run_times": {"this_property": ["Our DFT code, r²SCAN single point with Bader charges (10 atoms, 7×7×7 k-mesh): 29 s on 4 vCPUs (Intel Xeon)."]}}